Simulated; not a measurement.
{"formula": "Y5Os2O12", "space_group": "C2/m", "property": "Mössbauer parameters", "of": {"nucleus": "189Os"}, "method": {"name": "r²SCAN", "program": "dft", "known_error": "These runs use the DFT code's usual PAW data, as the ground state did."}, "notes": ["The parameters are for atoms at rest. Velocities are for the γ ray of 36.2 keV. The coupling is eQVzz, for the ground level's tabulated quadrupole moment Q of +860 mb (Stone, IAEA, INDC(NDS)-0833, 2021).", "The hyperfine field rests on the calculated magnetic order, leaves out its orbital and dipolar parts, which can be as large, and isn't given as a value. It has hardly been tested at this nucleus, and may be several times off.", "The isomer shift is against a source of ¹⁸⁹Ir, from the density at the nucleus by a straight line that is fitted to the measured shifts of 5 sites. So few sites, none of them in an alloy, make the known error itself unsure, and three of them are complex ions, which we calculated in salts of our own choice. We haven't compared this nucleus's calculated couplings with measured ones.", "Spin–orbit coupling is left out, which can move the gradients at and beside Os. In our tests it moved some heavy elements' by next to nothing, and Bi's in Bi₂Se₃ by over half.", "The gradients are those of the magnetic state, whose order, uneven filling of the orbitals or slight distortion can give a site a gradient or an asymmetry that the structure's symmetry forbids.", "The gradient at Os depends on how its open d shell is filled, which spin–orbit coupling, left out here, can change. In our tests on four salts of Fe with nearly degenerate d orbitals, the splittings were mostly 1.6 to 3 times too large.", "Where the asymmetry is near 1, the signs and Vzz's axis say little.", "The remaining notes are on the crystal's structure and ground state.", "The magnetic orders were compared without spin–orbit coupling, which is strong on Os, and can change which is lowest.", "r²SCAN can choose the wrong magnetic order, or give one to a crystal that really has none."], "caution": "The crystal's structure or ground state is in some doubt; see the notes after the results.", "values": {"sites": {"Os": {"isomer_shift_mm_per_s": 0.3, "quadrupole_coupling_mm_per_s": -26.13, "Vzz_1e21_V_per_m2": -36.7, "asymmetry": 0.86, "Vzz_axis": "towards a neighbouring O", "contact_hyperfine_field_T": null}}}, "structure": {"cell": {"a": 12.459, "b": 5.627, "c": 7.448, "beta": 107.7}, "sites": [["Y", "2a", 0, 0, 0], ["Y", "4i", 0.302, 0, 0.1415], ["Y", "4i", 0.3118, 0, 0.6711], ["Os", "4h", 0, 0.2201, 0.5], ["O", "4i", 0.0008, 0, 0.2962], ["O", "4i", 0.4988, 0, 0.3257], ["O", "8j", 0.1533, 0.2517, 0.0734], ["O", "8j", 0.165, 0.2504, 0.5844]], "relaxed_in": "r²SCAN", "starting_structure": "a calculated one from the Open Quantum Materials Database"}, "ground_state": {"method": "r²SCAN", "program": "dft", "energy_above_hull_meV_per_atom": 7, "magnetic_order": "antiferromagnetic"}, "notes_on_the_results": {"notes": ["At Os the calculation gives a contact hyperfine field of size 51.8 T.", "By Löwdin's projections in the DFT code, Os's d orbitals hold 5.92 electrons, and dxy + dx²−y² − (dxz + dyz)/2 − dz² is −0.24, with z along the axis of Vzz. These counts move charge from anions to cations, so they compare only between sites with like neighbours, and to about 0.03 electron. A positive imbalance makes Vzz more positive, but uneven p orbitals, which aren't counted, often outweigh it.", "The remaining notes are on the crystal's structure and ground state.", "Without a U, the gap in r²SCAN of a compound with moments on an open d shell can be several times too narrow."]}, "run_times": {"this_property": ["r²SCAN single point with electric field gradients (38 atoms, 90 k-points, spin-polarised): 2.7 min on 16 vCPUs (Intel Xeon).", "r²SCAN single point (38 atoms, 90 k-points, spin-polarised): 3.1 min on 16 vCPUs (Intel Xeon).", "Together these used 93 vCPU-minutes."]}}